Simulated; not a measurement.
{"film": "amorphous In–Zn oxide (In:Zn = 1:2)", "defect": "one added H", "method": "Plane-wave PAW DFT in VASP 6.6.1, with the potentials In_d, Ga_d_GW, Zn, O and H, at 450 eV, in a periodic amorphous cell of about 72 metal atoms, made self-consistent at the one k-point (¼, ¼, ¼). Each run begins with a rough one in PBEsol, which in a charged cell gives a BRMIX warning, as it starts from neutral atoms. Every run is a single point at a structure that r²SCAN relaxed in our DFT code, in a cell that a learned potential had quenched. A defect's structure is a minimum from a search about one site. It needn't be the lowest there, nor its charge the stable one. The cell has one defect for about 100 O, and a uniform background cancels any charge. Its O are matched to the perfect film's by the least movement, which also names any vacant site, and a distance from the defect is from the nearest of that site and its H. r²SCAN and LAK are meta-GGAs, and HSE06 is a screened hybrid. A shift is a core electron's binding energy, as XPS sees it, less its element's mean in the perfect cell. An initial-state shift has no hole, and is that of the depth of r²SCAN's 1s level, for the metals too. A shift with the hole comes from the cost in total energy of taking an electron from one atom's O 1s, In 3d, Ga 2p or Zn 2p shell and out of the cell, while the valence electrons relax, without spin, and the atoms and the other core electrons are held. That cost less the 1s level's depth is set against its mean over eight O, or two atoms of that metal, drawn at random from the perfect cell, and the difference is added to the initial-state shift. A defect's cell is aligned with the perfect one on the levels of the half of the atoms that lie furthest from the defect. The atoms described are any hydroxyl's O, the nearest metal to any H on metal and, where electrons are trapped, the nearby metal or pair of metals whose spheres gain most s electrons in r²SCAN. Beside an H, those must also match the metals that hold the electrons in our DFT code. If that leaves no O or no metal, the most changed one is added, which is that within 4 Å whose 1s level the defect moves most, up or down. In, Ga and Zn count as bonded to O within 2.65, 2.35 and 2.5 Å, and to H within 2.45, 2.2 and 2.25, and H to O within 1.3.", "film's_making": "The film is modelled by 7 cubic, periodic and stoichiometric cells of 156 atoms, with no surface and no hydrogen of their own. A learned potential cooled each from a melt, at 10 K/ps from 1,900 to 700 K, at no pressure. 1 more of this film's cells was dropped for beginning to crystallise. r²SCAN relaxed the cells to zero pressure, though a cube keeps a shear stress of about 1 GPa, and aged them: it put a vacancy (neutral, and +2) or a proton at each O, or a hydride beside each metal atom, relaxed, undid that and relaxed again, and kept any form that was over 0.04 eV lower with no O–O or metal–metal bond. A wider search can still find lower ones. A sputtered or ALD film isn't made so, and its structure may differ.", "known_errors": "An initial-state shift can have the wrong sign beside a defect: in our first 450 or so defects, r²SCAN's hole added 0.4 to 1.0 eV at a hydroxyl, and took 0.3 to 1.0 eV from a metal with trapped electrons, 0.2 ± 0.1 from a hydride's metal and 0.1 ± 0.2 from an O beside a vacancy. Beside a charged defect that was alone, with no free carriers, the shifts would be roughly 0.2 eV higher for each positive charge and lower for each negative one, which can be 100% of them, and that isn't added. The few drawn atoms leave the zero of the shifts with a hole unsure by about 0.04 eV, or 8% of a shift of 0.5 eV. In five defects' cells, a cutoff of 600 eV or four k-points moved r²SCAN's shifts by at most 0.01 eV, or 2% of their mean size. Between gases, such shifts were within about 5% of those of PySCF with all electrons, though each metal had only two or three gases. No larger cell was tried, and no second code has repeated a film.", "lab_check": "Against hydroxyls' measured O 1s shifts in eight crystalline hydroxides and oxyhydroxides, r²SCAN's were 14% (0.16 eV) off on average, mostly too small, which passes our bar of 25%. LAK's and HSE06's were 12% off. In amorphous InGaZnO₄, ZnGa₂O₄ and ZnAl₂O₄, seven separations of O 1s from a metal's line, less the same in that metal's own oxide, were 92% (0.23 eV) off in r²SCAN, which misses that bar, though the sources themselves scatter by 0.1 to 0.3 eV. The shifts of metal–metal bonds in GaSe and InSe had the right sign and were 33% too small, but are too few for a test. No shift at a vacancy or a hydride was checked.", "series": "XPS shifts: added H atoms in amorphous In–Zn oxide (In:Zn = 1:2)", "cell": {"name": "cell 1, site 131", "atoms_with_no_defect": "In24 Zn48 O84", "side_Å": 12.46, "film's_density_g/cm³": 6.17}, "charge": "+1", "hydrogen_is": "a hydroxyl", "atoms_within_4_Å_of_the_defect_or_described_below,_by_their_numbers_in_this_cell,_xyz_in_Å": "H 156: 0.00 0.00 0.00; O 109: 0.21 -0.24 -0.93; O 103: -0.21 0.05 1.85; Zn 62: 0.62 1.54 -1.83; In 3: -0.10 -2.09 1.41; O 94: -1.97 -1.70 0.33; O 150: 0.45 2.60 -0.15; In 8: -1.47 -1.29 -1.81; In 18: -0.68 2.12 1.55; In 12: 2.29 -1.03 -1.17; O 77: 1.33 -2.66 -0.06; O 131: -2.63 0.56 -1.47; Zn 69: -3.08 -0.07 0.51; O 106: 2.54 1.11 -1.54; Zn 29: 1.68 0.18 2.71; O 128: -2.72 1.80 1.02; Zn 44: 2.60 2.36 0.02; O 155: 2.56 1.71 1.91; O 145: 1.48 -1.79 2.84; Zn 67: -1.60 -0.29 3.40; O 105: -0.40 1.62 -3.39; O 91: -0.25 -2.87 -2.54; O 122: 3.75 -1.14 0.32", "atoms": [{"line": "O 1s of atom 109", "is": "a hydroxyl's O", "neighbours_(and_how_many_O_each_metal_has)": "Zn at 2.04 Å (4 O), In at 2.17 Å (6 O), In at 2.24 Å (5 O); H at 0.979 Å", "from_the_defect_Å": 0.98, "in_the_perfect_film": "Zn at 1.97 Å (4 O), In at 2.10 Å (6 O), In at 2.14 Å (5 O), In at 2.40 Å (6 O)", "moved_from_there_Å": 0.27, "initial-state_shift_in_r²SCAN_eV": 0.94, "of_which_the_change_from_the_perfect_film_eV": 1.34, "shift_with_the_hole_eV": {"r²SCAN": 1.81, "LAK": 1.97, "HSE06": 1.85}}, {"line": "In 3d of atom 12", "is": "the most changed metal within 4 Å", "neighbours": "O at 2.04, 2.08, 2.19, 2.19 and 2.24 Å; nearest metal Zn at 3.03 Å", "from_the_defect_Å": 2.77, "in_the_perfect_film": "O at 2.05, 2.09, 2.14, 2.20 and 2.21 Å; nearest metal Zn at 3.00 Å", "moved_from_there_Å": 0.02, "initial-state_shift_in_r²SCAN_eV": 0.0, "of_which_the_change_from_the_perfect_film_eV": 0.35, "shift_with_the_hole_eV": {"r²SCAN": -0.02, "LAK": 0.0, "HSE06": -0.02}}], "other_atoms_within_4_Å": {"columns": "the atom (and its neighbours), its distance from the defect in Å, its initial-state shift in r²SCAN, and the change in that from the perfect film, in eV", "rows": ["O 103 (In2Zn2) 1.86 0.45 0.33", "Zn 62 (4 O) 2.47 -0.07 0.26", "In 3 (5 O, was 6 O) 2.52 0.43 0.27", "O 94 (In3Zn) 2.63 0.65 0.26", "O 150 (InZn3) 2.64 0.27 0.07", "In 8 (6 O) 2.66 -0.08 0.15", "In 18 (5 O) 2.71 0.38 0.13", "O 77 (In3Zn) 2.97 0.11 0.13", "O 131 (In2Zn3) 3.07 0.08 0.06", "Zn 69 (4 O) 3.12 0.60 0.09", "O 106 (InZn3) 3.17 -0.08 0.18", "Zn 29 (4 O) 3.19 0.42 0.15", "O 128 (In2Zn2) 3.41 0.37 0.01", "Zn 44 (5 O) 3.51 -0.12 0.06", "O 155 (InZn3) 3.62 0.43 0.01", "O 145 (In2Zn2) 3.67 -0.37 0.17", "Zn 67 (4 O) 3.77 0.38 0.25", "O 105 (In2Zn) 3.78 -0.32 0.05", "O 91 (In3Zn) 3.84 -0.23 0.07", "O 122 (In2Zn2) 3.93 -0.06 0.17"]}, "initial-state_shifts_in_r²SCAN_of_the_cell's_83_O_other_than_a_hydroxyl's": {"mean_change_from_the_perfect_film_of_the_12_within_4_Å_eV": 0.12, "greatest_eV": {"here": 0.69, "at_the_same_sites_in_the_perfect_film": 0.64}, "number_over_+0.8_eV": {"here": 0, "at_the_same_sites_in_the_perfect_film": 0}}, "rough_addition_to_the_shifts_beside_the_defect_if_it_were_alone,_with_no_background_or_free_carriers,_as_a_point_charge_in_the_film's_calculated_static_permittivity_eV": 0.19, "mean_seconds_for_one_hole_on_16_vCPUs,_with_the_last_two_starting_from_r²SCAN's_orbitals": {"the start in PBEsol": 236, "r²SCAN": 403, "LAK": 402, "HSE06": 2266}, "run_times": ["r²SCAN ground state, with core levels and field gradients, in VASP, 2 runs (156 to 157 atoms): 585 to 709 s each on 16 vCPUs (AMD EPYC).", "single points with a core hole in r²SCAN, then LAK, then HSE06, in VASP, 2 runs (157 atoms): 3,215 to 3,405 s each on 16 vCPUs (AMD EPYC, Intel Xeon).", "LAK ground state, with core levels and field gradients, in VASP (157 atoms): 856 s on 16 vCPUs (AMD EPYC).", "HSE06 ground state, with core levels and field gradients, in VASP (157 atoms): 2,240 s on 16 vCPUs (Intel Xeon)."]}